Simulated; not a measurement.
{"formula": "Ag3SBr", "space_group": "Cmcm", "property": "electric field gradients and quadrupole couplings", "method": {"name": "r²SCAN", "program": "dft", "known_error": "In our tests on 74 crystals, 83 quadrupole couplings of various elements lay typically 10% from the measured ones, and within 25% four times in five, though small ones can be far off."}, "notes": ["The gradients are for atoms at rest. Vzz is the tensor's principal value of largest size. A coupling is the size of eQVzz/h, for the isotope's tabulated quadrupole moment Q (Stone, IAEA, INDC(NDS)-0833, 2021). A site's number counts its element's sites in the structure's order.", "The remaining notes are on the crystal's structure and ground state.", "r²SCAN puts Cu's and Ag's filled d levels too high, so such a compound's gap is typically 0.6 to 1.1 eV too narrow, and can close."], "caution": "Some of these results are doubtful; see the notes after them.", "structure": {"cell": {"a": 9.629, "b": 9.574, "c": 9.78}, "sites": [["Ag", "8e", 0.1718, 0, 0], ["Ag", "8f", 0, 0.2945, -0.048], ["Ag", "8g", 0.2201, 0.2828, 0.25], ["S", "8d", 0.25, 0.25, 0], ["Br", "4c", 0, 0.4925, 0.25], ["Br", "4c", 0, 1.0099, 0.25]], "relaxed_in": "r²SCAN", "starting_structure": "a calculated one from the Materials Project"}, "values": {"sites": {"Ag1": {"Vzz_1e21_V_per_m2": -10.7, "asymmetry": 0.16}, "Ag2": {"Vzz_1e21_V_per_m2": -11.6, "asymmetry": 0.88}, "Ag3": {"Vzz_1e21_V_per_m2": -12.4, "asymmetry": 0.51}, "S": {"Vzz_1e21_V_per_m2": 3.56, "asymmetry": 0.45, "isotope": "33S", "quadrupole_coupling_size_MHz": 5.97, "highest_NQR_line_MHz": 3.08}, "Br1": {"Vzz_1e21_V_per_m2": 6.96, "asymmetry": 0.8, "Vzz_axis": "along b", "isotope": "79Br", "quadrupole_coupling_size_MHz": 52.0, "highest_NQR_line_MHz": 28.6}, "Br2": {"Vzz_1e21_V_per_m2": 13.7, "asymmetry": 0.61, "Vzz_axis": "along c", "isotope": "79Br", "quadrupole_coupling_size_MHz": 103, "highest_NQR_line_MHz": 54.4}}}, "ground_state": {"method": "r²SCAN", "program": "dft", "energy_above_hull_meV_per_atom": 33, "magnetic_order": "none"}, "notes_on_the_results": {"notes": ["By Löwdin's projections, Br1's p orbital along the axis of Vzz holds 1.84 electrons, and the two across it 1.88 each on average; Br2's p orbital along the axis of Vzz holds 1.81 electrons, and the two across it 1.89 each on average. These counts move charge from anions to cations, so they compare only between sites with like neighbours, and to about 0.03 electron. In our tests an imbalance of under 0.2 electron followed the gradient poorly.", "Where the asymmetry is near 1, Vzz's sign and axis say little.", "The remaining notes are on the crystal's structure and ground state.", "The crystal's relaxation moved far from the starting structure.", "Another structure of this formula, one from the Materials Project in space group Fmm2, lies 17 meV per atom below the crystal."]}, "run_times": {"this_property": ["r²SCAN single point with electric field gradients (20 atoms, 108 k-points): 10 s on 16 vCPUs (AMD EPYC).", "r²SCAN single point (20 atoms, 108 k-points): 15 s on 16 vCPUs (AMD EPYC).", "Together these used 6.7 vCPU-minutes."]}}